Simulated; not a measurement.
{"formula": "ScSiSe3", "space_group": "R-3", "property": "quasiparticle band gap", "method": {"name": "G₀W₀ from r²SCAN, without phonons or spin–orbit coupling, but for the values that name the coupling", "program": "dft", "known_error": "In our tests on 44 semiconductors without heavy atoms, none an oxide, G₀W₀ from r²SCAN missed the measured band gap by 0.15 eV on average, and was more often too wide."}, "notes": ["Those differ slightly, which adds to the error of any difference between the runs, and can by itself fail a check.", "For the gap with spin–orbit coupling, each band edge is moved as the coupling moves it in r²SCAN.", "Excitons absorb light below this gap: by some tens of meV in a covalent semiconductor, by up to several tenths of an eV in an oxide, and by 1 to 4 eV where molecular ions or separate groups, such as NO₂⁻ or VO₄³⁻, hold them.", "The DFT code gives the quasiparticle levels, and our own scripts extrapolate them in plane waves and k-points and interpolate them onto a denser mesh of k-points.", "Coordinates of k are in the reciprocal axes of the conventional cell."], "structure": {"cell": {"a": 6.492, "c": 19.977}, "sites": [["Sc", "6c", 0, 0, 0.1664], ["Si", "6c", 0, 0, 0.4437], ["Se", "18f", -0.0004, 0.34, 0.5857]], "relaxed_in": "r²SCAN+rVV10", "starting_structure": "a guess, made by putting other elements into another crystal's structure, and relaxing or resizing it with learned potentials"}, "values": {"band_gap_eV": 2.49, "gap_type": "indirect", "valence_top_at": "zone-boundary point k = (0, 0.5, 1)", "conduction_bottom_at": "near k = (0.65, −0.33, 0.26)", "least_direct_gap_eV": 2.63, "least_direct_gap_at": "near k = (0.69, −0.38, 0.13)", "numerical_error_eV": 0.05, "quasiparticle_weight_at_valence_top": 0.76, "quasiparticle_weight_at_conduction_bottom": 0.75, "gap_between_the_same_states_in_r²SCAN_eV": 1.48, "gap_between_the_same_states_with_bare_exchange_eV": 8.6, "band_gap_with_spin_orbit_eV": 2.48, "conduction_bottom_with_spin_orbit_at": "near k = (0.65, −0.32, 0.43)", "least_direct_gap_with_spin_orbit_eV": 2.62}, "ground_state": {"method": "r²SCAN+rVV10", "program": "dft", "energy_above_hull_meV_per_atom": 0, "band_gap_eV": 1.46, "magnetic_order": "none"}, "notes_on_the_results": {"notes": ["G₀W₀ starts from r²SCAN without rVV10, whose gap on this structure is 1.48 eV.", "On 64 k-points, with the screening and the empty bands cut off at 100 eV, G₀W₀'s gap is an unconverged 2.45 eV. Extrapolating the mesh, from 32 and 64 points, changes that by 0.00 eV. Extrapolating the basis, by runs with harder PAW files and cutoffs of up to 260 eV on a coarser mesh, and by a remainder that is fitted to higher cutoffs in small cells, changes it by +0.04 eV. An edge lies between the mesh's points, where the correction is interpolated. The numerical error is about ±0.05 eV, mostly from the basis.", "Spin–orbit coupling changes r²SCAN's gap by under 0.02 eV."]}, "run_times": {"this_property": ["G₀W₀@r²SCAN quasiparticle energies with their ground state, 2 runs (10 atoms, 615 bands, 100 eV screening cutoff): 14 s (32 k-points) and 25 s (4×4×4 k-mesh) on 16 vCPUs (AMD EPYC).", "G₀W₀@r²SCAN quasiparticle energies with their ground state (10 atoms, 4 k-points, 615 bands, 100 eV screening cutoff): 10 s on 4 vCPUs (AMD EPYC).", "G₀W₀@r²SCAN quasiparticle energies with their ground state, 2 runs (10 atoms, 4 k-points): 54 s (657 bands, 105 eV screening cutoff) and 2.7 min (1,233 bands, 165 eV screening cutoff) on 4 vCPUs (AMD EPYC).", "G₀W₀@r²SCAN quasiparticle energies with their ground state (10 atoms, 4 k-points, 2,377 bands, 260 eV screening cutoff): 5.2 min on 16 vCPUs (AMD EPYC).", "r²SCAN+rVV10 single point with band energies, 2 runs (10 atoms, 50 k-points): 8 s (bands at 3 k-points) and 10 s (bands at 10 k-points) on 4 vCPUs (AMD EPYC).", "r²SCAN single point, 2 runs (10 atoms): 7 s (50 k-points) and 13 s (196 k-points) on 4 vCPUs (AMD EPYC).", "r²SCAN single point with band energies, 4 runs (10 atoms, 50 k-points): from 8 s (bands at 3 k-points) to 16 s (bands at 65 k-points) on 4 vCPUs (AMD EPYC), summing to 49 s.", "r²SCAN+SOC single point with band energies (10 atoms, 50 k-points, with a search for the band edges over many further k-points): 16 s on 16 vCPUs (AMD EPYC).", "Together these used 2.0 vCPU-hours."]}}